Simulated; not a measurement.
{"formula": "Sr2FeMoO6", "space_group": "C2/m", "property": "vacancy", "of": {"defect": "Mo vacancy", "charge": 0}, "method": {"name": "r²SCAN+U (U = 2.5 eV on Fe and 2.7 eV on Mo) supercell, relaxed in a fixed cell", "program": "dft", "known_error": ""}, "notes": ["The remaining notes are on the crystal's structure and ground state.", "The crystal's structure is within 0.1 Å of space group I4/m.", "A real form can lie above another if it is made at high pressure or temperature. DFT can also misrank two forms, as r²SCAN puts rutile above anatase, and hcp Co above bcc.", "r²SCAN+U can choose the wrong magnetic order, or give one to a crystal that really has none.", "With a U, an order of the d orbitals can distort a crystal far more than it really does."], "caution": "The crystal's structure or ground state is in some doubt; see the notes after the results.", "values": {"formation_energy_with_its_atom_put_in_its_element_eV": null, "element_as": null, "change_of_net_moment_muB": null}, "structure": {"cell": {"a": 7.814, "b": 8.009, "c": 5.522, "beta": 134.58}, "sites": [["Sr", "4g", 0, 0.2508, 0], ["Fe", "2c", 0, 0, 0.5], ["Mo", "2d", 0, 0.5, 0.5], ["O", "4h", 0, 0.2521, 0.5], ["O", "4i", 0.2201, 0, 0.4266], ["O", "4i", 0.2874, 0, 0.0046]], "relaxed_in": "r²SCAN+U (U = 2.5 eV on Fe and 2.7 eV on Mo)", "starting_structure": "a measured one from the Crystallography Open Database"}, "ground_state": {"method": "r²SCAN+U", "program": "dft", "energy_above_hull_meV_per_atom": 6, "magnetic_order": "ferrimagnetic"}, "notes_on_the_results": {"notes": ["Its energy isn't settled. The crystal itself has a lower form, into which the defect lets it relax. With the atom put back, the supercell of 80 atoms relaxes to 4 meV per atom under the crystal, or 0.29 eV in all. There O has moved furthest, by 0.09 Å, and to within 0.1 Å the space group is C2/m. In a metal, so small a gain may come from the sampling of k-points. It changes the moments of atoms over 5.5 Å away by up to 0.5 μB, so the supercell has left the crystal's magnetic state. In a supercell of 80 atoms that repeats every 11.0 Å, the calculation gave 5.68 eV for the vacancy, against Mo's fitted energy. The vacancy is set against the supercell relaxed without it, which lies 0.29 eV under the undistorted crystal. The cell's net moment changed by +6.00 μB. A lone vacancy's energy in this crystal may be very different, so nothing here counts as a value. A learned potential (PET-OMat) finds the crystal itself ready to distort, as DFT does, so DFT started from the undistorted crystal. Other minima weren't looked for, and one may be lower.", "The remaining notes are on the crystal's structure and ground state.", "An atom of Fe has a shortest bond of 2.01 Å, against 1.86 in the starting structure. So it may have ended in a higher spin state than the real crystal's, and then the structure, moments and gap aren't the real one's.", "The crystal's relaxation began in space group I4/mmm with 10 atoms in the primitive cell, and didn't keep that symmetry.", "The crystal lies 6 meV per atom above another structure of this formula, one from our own calculations in space group P2_1/c.", "The gap depends on the magnetic order: on the k-points of the final runs in r²SCAN+U, an order with opposed spins at +10.2 meV per Fe has a gap of about 0.5 eV, where the given order has none.", "The crystal comes out as a metal with its U, which suits insulators: a U favours moments, and an order of charges or orbitals that would open a gap can be missed."]}, "run_times": {"this_property": ["The learned potential PET-OMat, relaxations of a supercell with a vacancy (79 atoms, 1 defect position): 73 s on 16 vCPUs (AMD EPYC).", "r²SCAN+U relaxation in a fixed cell, 2 runs (16 k-points, spin-polarised): 5.1 min (79 atoms, 16 steps) and 6.9 min (80 atoms, 17 steps) on 16 vCPUs (AMD EPYC).", "r²SCAN+U single point, 4 runs (spin-polarised): from 12 s (20 atoms, 64 k-points) to 16 min (80 atoms, 144 k-points) on 16 vCPUs (AMD EPYC), summing to 22 min.", "Together these used 9.4 vCPU-hours.", "Its runs, timed or not, include those on the perfect crystal, but not any shared ones behind its element's energy."]}}